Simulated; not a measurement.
{"formula": "Rb3TiSe3", "space_group": "C2/m", "property": "Bader charges", "method": {"name": "r²SCAN+rVV10, with Bader's analysis of the density", "program": "our DFT code", "known_error": "In our tests on over 100 crystals, our DFT code's and VASP's mean charges of an element differed by 0.01 e in the median, and by about 0.3 e at most, in perchlorates, where our DFT code's match a calculation with all the electrons."}, "notes": ["A Bader charge is not an oxidation state: in a salt it's usually smaller, and in an alloy it also counts how the atoms share the space.", "Our own script averages the atoms' charges, and gives any maximum of the density on a bond between two like atoms of a non-metal or metalloid to those atoms.", "The remaining notes are on the crystal's structure and ground state.", "r²SCAN+rVV10 can choose the wrong magnetic order, or give one to a crystal that really has none."], "caution": "The crystal's structure or ground state is in some doubt; see the notes after the results.", "structure": {"cell": {"a": 8.865, "b": 13.294, "c": 8.458, "beta": 106.01}, "sites": [["Rb", "4g", 0, 0.169, 0], ["Rb", "4h", 0, 0.2854, 0.5], ["Rb", "4i", 0.3894, 0, 0.1323], ["Ti", "4i", 0.1437, 0, 0.6387], ["Se", "4i", 0.1305, 0, 0.3423], ["Se", "8j", 0.221, 0.3518, 0.2244]], "relaxed_in": "r²SCAN+rVV10", "starting_structure": "a calculated one from the Alexandria database"}, "values": {"mean_charges_e": {"Rb": 0.79, "Ti": 1.48, "Se": -1.29}, "mean_basin_volumes_Å3": {"Rb": 30.1, "Ti": 12.4, "Se": 45.2}}, "ground_state": {"method": "r²SCAN+rVV10", "program": "our DFT code", "energy_above_hull_meV_per_atom": 9, "magnetic_order": "antiferromagnetic", "kind_of_order_is_decided_in_this_method": false}, "notes_on_the_results": {"notes": ["The remaining notes are on the crystal's structure and ground state.", "The magnetic order is undecided, since the lowest states are too close to rank with confidence.", "Where a spin is spread over several atoms, as here, the gap in r²SCAN+rVV10 was typically about half of HSE06's in our tests."]}, "run_times": {"this_property": ["Our DFT code, r²SCAN+rVV10 single point with Bader charges (14 atoms, 84 k-points, spin-polarised): 2.8 min on 16 vCPUs (Intel Xeon)."]}}